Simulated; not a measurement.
{"formula": "Y2TiVO6", "space_group": "P2_1/c", "property": "band gap and magnetic moments under pressure", "method": {"name": "r²SCAN+U (U = 1.4 eV on Ti and 1 eV on V), from cells of slightly less and more volume with the shape and atoms relaxed, at 0 K", "program": "dft", "known_error": "In our tests of r²SCAN on nine mostly stiff crystals without moments, the gap's dE/d ln V was on average 1.0 eV from the measured one and its dE/dP 7 meV per GPa, though a soft crystal's error per GPa can be many times that, and those tests say nothing of a magnet's slopes."}, "notes": ["The remaining notes are on the crystal's structure and ground state.", "In our tests on oxides, the gap in r²SCAN with a U missed measured ones by 0.5 eV on average, and was about as often too wide as too narrow.", "r²SCAN+U can choose the wrong magnetic order, or give one to a crystal that really has none."], "caution": "The crystal's structure or ground state is in some doubt; see the notes after the results.", "values": {"gap_slope_with_pressure_meV_per_GPa": -14.3, "gap_slope_with_log_volume_eV": 2.66, "least_direct_gap_slope_with_log_volume_eV": 2.7, "log_moment_slope_with_log_volume": 0.26, "hydrostatic_bulk_modulus_GPa": 185}, "structure": {"cell": {"a": 5.305, "b": 5.648, "c": 9.263, "beta": 124.21}, "sites": [["Y", "4e", 0.2714, 0.0692, 0.7518], ["Ti", "2a", 0, 0, 0], ["V", "2d", 0.5, 0, 0.5], ["O", "4e", 0.1234, 0.0469, 0.242], ["O", "4e", 0.2444, 0.7062, 0.0635], ["O", "4e", 0.3565, 0.1858, 0.0556]], "relaxed_in": "r²SCAN+U (U = 1.4 eV on Ti and 1 eV on V)", "starting_structure": "a calculated one from the Alexandria database"}, "ground_state": {"method": "r²SCAN+U", "program": "dft", "energy_above_hull_meV_per_atom": 0, "band_gap_eV": 0.94, "magnetic_order": "antiferromagnetic"}, "notes_on_the_results": {"notes": ["With 2% less and more volume (steps of 0.02 in ln V), and the shape and atoms relaxed, in the same magnetic order, the pressure changes by +3.88 and −3.54 GPa, which is a bulk modulus of 185 GPa. Each 1% of volume changes a by 0.35%, b by 0.25% and c by 0.40%, and the angles too.", "The r²SCAN+U gap changes by −53 meV when squeezed and by +53 meV when stretched, so dE/d ln V is 2.66 eV and dE/dP is −14.3 meV per GPa.", "The least direct gap changes by −53 meV when squeezed and by +55 meV when stretched, so its dE/d ln V is 2.70 eV and its dE/dP is −14.5 meV per GPa.", "The integral of the spin density's size, which is 0.30 μB per atom, changes by −0.53% when squeezed and by +0.51% when stretched, so d ln m/d ln V is 0.26.", "The remaining notes are on the crystal's structure and ground state.", "The lowest calculated mixture of competing phases rests on the fitted energy of V, with which that metal's compounds are usually off by 0.1 eV for each of its atoms, and seldom by over 0.3. Alloys and other metal-rich compounds of V are left out in r²SCAN+U, and one of them might lower the mixture."]}, "run_times": {"this_property": ["r²SCAN+U relaxation in a fixed cell, 9 runs (20 atoms, 168 k-points, spin-polarised): from 42 s (2 steps) to 97 s (4 steps) on 16 vCPUs (AMD EPYC), summing to 9.7 min.", "r²SCAN+U single point with band energies, 3 runs (20 atoms, 168 k-points, spin-polarised): from 40 s (bands at 96 k-points) to 44 s (bands at 114 k-points) on 16 vCPUs (AMD EPYC), summing to 2.1 min.", "Together these used 3.1 vCPU-hours."]}}